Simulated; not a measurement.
{"material": "amorphous Hf₀.₇Si₀.₃O₂ on Ge", "family": "amorphous insulators on silicon, germanium and other cubic channels", "design": {"channel": "Ge", "host": "Hf", "guest": "Si", "share": 0.3, "nitrogen": 0}, "what": "one periodic stack of amorphous Hf₀.₇Si₀.₃O₂ and Ge(001), with two interfaces", "formula": "Hf30Ge88O102Si13", "method": "A stack is periodic, with two abrupt interfaces on Ge(001), and has no native oxide, interlayer, hydrogen or fixed charge. The insulator has just enough extra anions to take the electrons of the faces' cut bonds. The insulator was melted and quenched between the faces by the learned potential PET-MAD, with every mass set to 25 u, under restraints that keep the channel whole, its back bonds free of anions, the anions apart and the film unpolarised. Then r²SCAN relaxed it for up to about eight steps at one k-point, with the channel's inner planes held, and lined up the two sides by the potentials at their atoms. The insulator's edges are medians over 6 cells of the glass alone, which PET-MAD quenched and r²SCAN relaxed. They are from PBE0 with 1/ε∞ of exact exchange, in one snapshot of PET-MAD's zero-point and 300 K vibrations. The channel's edges are HSE06's at r²SCAN's lattice, with the valence edge raised as spin–orbit coupling raises r²SCAN's. The code is our DFT code, but for the channel's lattice and spin–orbit shift and the glass's ε∞, which are VASP's.", "check_against_measurements": {"summary": "This method failed its check, against internal photoemission from one group on 12 channels and photoemission from seven groups on silicon. Between channels, a change in the insulator's conduction edge over the channel's valence edge was 0.68 eV off (root mean square), where 0.5 was allowed and predicting no change gives 0.70. A change of insulator was 0.69 eV off for electrons, against 0.64, and 0.87 for holes, against 0.92. Without silica, both were about twice as far off as predicting no change. Against internal photoemission, the conduction edges of insulators other than silica lay 0.5 eV too low on silicon, on average, and 0.5 eV too high on germanium. Barriers for holes were 0.7 eV too high on average, and Al₂O₃'s and HfO₂'s on silicon 0.9 to 2.3 eV too high. Nine of the alloy channels weren't compared, SiGe among them. The channel's gap, which the barrier for electrons subtracts, is unchecked, as are the density, the permittivity and the bonds.", "properties": {}}, "caveats": ["The potential feels no long-range field, and it sets where the ions near the interface end up, and so the interface's dipole. Melting eight pairs again in r²SCAN moved their mean barriers by up to 0.7 eV, and the standard errors leave that out.", "A stack has a gap if r²SCAN gives it over 0.3 eV at its one k-point. The others are averaged in, and the mean is unsound if they are the majority.", "By our own rule, a cell is partly crystallised if its cations' strongest Bragg peak is over half a perfect crystal's. Glassy ones have 0.15 to 0.4 of it, and some lie between.", "The hybrid's gaps of these glasses can miss those of real films by about 2 eV either way. Silica's is 9.9 eV against a measured 8.9 (Afanas'ev and Stesmans, 2000)."], "against_photoemission": "This very pair wasn't compared. In the check's HfO₂ on Ge, the insulator's conduction edge over the channel's valence edge is 0.52 eV above one group's measured value, and the barrier for holes is within 0.1 eV of what follows from that group's gap of the insulator. This design may miss by another amount.", "this_stack": {"electron_barrier_ev": 3.329, "hole_barrier_ev": 2.954, "r2scan_gap_at_one_k_point_ev": 0.571}, "mean_of_all_stacks": {"electron_barrier_ev": 3.202, "hole_barrier_ev": 3.081, "percent_with_a_gap": 80.0}, "partly_crystallised": false, "strongest_bragg_peak_of_the_cations": 0.241, "mean_atom_of_the_channel_faces": {"bonds_to_insulator_anions": 2.0, "bonds_to_insulator_cations": 0.0, "bonds_along_the_face": 0.0, "share_with_under_four_bonds": 0.062}, "largest_force_left_ev_angstrom": 0.077, "quench_ps": 13.8, "structure_from_learned_potential": {"lattice_angstrom": [[11.361, 0.0, 0.0], [0.0, 11.361, 0.0], [0.0, 0.0, 33.528]], "sites_fractional": [["Ge", 0.9618, 0.9603, 0.4293], ["Ge", 0.2642, 0.2585, 0.424], ["Ge", 0.9843, 0.482, 0.4316], ["Ge", 0.28, 0.7526, 0.4202], ["Ge", 0.4791, 0.9719, 0.4189], ["Ge", 0.7836, 0.2594, 0.4209], ["Ge", 0.5552, 0.5468, 0.428], ["Ge", 0.7586, 0.7549, 0.4138], ["Ge", 0.1258, 0.3778, 0.3857], ["Ge", 0.3712, 0.1208, 0.3808], ["Ge", 0.1224, 0.8683, 0.3864], ["Ge", 0.3958, 0.6184, 0.3807], ["Ge", 0.6315, 0.3781, 0.3858], ["Ge", 0.8854, 0.1141, 0.3811], ["Ge", 0.6258, 0.8775, 0.3765], ["Ge", 0.8873, 0.6176, 0.3813], ["Ge", 0.0053, 0.2501, 0.3405], ["Ge", 0.2416, 0.9966, 0.3404], ["Ge", 0.0047, 0.7495, 0.3399], ["Ge", 0.254, 0.4999, 0.3413], ["Ge", 0.5026, 0.2532, 0.3415], ["Ge", 0.7522, 0.0045, 0.3379], ["Ge", 0.5021, 0.7503, 0.3368], ["Ge", 0.7522, 0.498, 0.34], ["Ge", 0.125, 0.125, 0.2965], ["Ge", 0.375, 0.375, 0.2965], ["Ge", 0.125, 0.625, 0.2965], ["Ge", 0.375, 0.875, 0.2965], ["Ge", 0.625, 0.125, 0.2965], ["Ge", 0.875, 0.375, 0.2965], ["Ge", 0.625, 0.625, 0.2965], ["Ge", 0.875, 0.875, 0.2965], ["Ge", 0.0, 0.0, 0.2541], ["Ge", 0.25, 0.25, 0.2541], ["Ge", 0.0, 0.5, 0.2541], ["Ge", 0.25, 0.75, 0.2541], ["Ge", 0.5, 0.0, 0.2541], ["Ge", 0.75, 0.25, 0.2541], ["Ge", 0.5, 0.5, 0.2541], ["Ge", 0.75, 0.75, 0.2541], ["Ge", 0.125, 0.375, 0.2118], ["Ge", 0.375, 0.125, 0.2118], ["Ge", 0.125, 0.875, 0.2118], ["Ge", 0.375, 0.625, 0.2118], ["Ge", 0.625, 0.375, 0.2118], ["Ge", 0.875, 0.125, 0.2118], ["Ge", 0.625, 0.875, 0.2118], ["Ge", 0.875, 0.625, 0.2118], ["Ge", 0.0, 0.25, 0.1694], ["Ge", 0.25, 0.0, 0.1694], ["Ge", 0.0, 0.75, 0.1694], ["Ge", 0.25, 0.5, 0.1694], ["Ge", 0.5, 0.25, 0.1694], ["Ge", 0.75, 0.0, 0.1694], ["Ge", 0.5, 0.75, 0.1694], ["Ge", 0.75, 0.5, 0.1694], ["Ge", 0.125, 0.125, 0.1271], ["Ge", 0.375, 0.375, 0.1271], ["Ge", 0.125, 0.625, 0.1271], ["Ge", 0.375, 0.875, 0.1271], ["Ge", 0.625, 0.125, 0.1271], ["Ge", 0.875, 0.375, 0.1271], ["Ge", 0.625, 0.625, 0.1271], ["Ge", 0.875, 0.875, 0.1271], ["Ge", 0.0103, 0.9916, 0.0859], ["Ge", 0.2497, 0.2484, 0.0843], ["Ge", 0.0029, 0.5085, 0.0823], ["Ge", 0.2478, 0.7486, 0.0822], ["Ge", 0.5006, 0.0045, 0.0841], ["Ge", 0.7427, 0.254, 0.0872], ["Ge", 0.5013, 0.5011, 0.0832], ["Ge", 0.7524, 0.75, 0.0814], ["Ge", 0.1322, 0.3792, 0.0426], ["Ge", 0.3698, 0.1223, 0.0407], ["Ge", 0.1122, 0.86, 0.0376], ["Ge", 0.3822, 0.6277, 0.0394], ["Ge", 0.6275, 0.3754, 0.0412], ["Ge", 0.882, 0.1312, 0.0543], ["Ge", 0.6293, 0.8863, 0.0411], ["Ge", 0.8894, 0.6395, 0.0349], ["Ge", 0.9787, 0.2668, 0.0097], ["Ge", 0.2566, 0.9781, 0.9994], ["Ge", 0.9726, 0.7847, 0.9747], ["Ge", 0.2788, 0.4759, 0.9987], ["Ge", 0.4893, 0.2558, 0.9991], ["Ge", 0.7887, 0.0043, 0.0066], ["Ge", 0.4831, 0.7839, 0.9998], ["Ge", 0.7811, 0.4786, 0.0023], ["O", 0.1563, 0.5482, 0.8777], ["O", 0.0988, 0.1359, 0.8135], ["O", 0.0263, 0.4456, 0.5848], ["O", 0.6644, 0.9518, 0.9125], ["O", 0.3823, 0.8617, 0.4391], ["O", 0.7951, 0.4589, 0.8885], ["O", 0.8619, 0.7558, 0.933], ["O", 0.2458, 0.2978, 0.826], ["O", 0.9132, 0.9361, 0.9791], ["O", 0.1859, 0.9088, 0.4922], ["O", 0.7256, 0.5437, 0.9587], ["Si", 0.2397, 0.214, 0.5393], ["Si", 0.3962, 0.9548, 0.6664], ["O", 0.6383, 0.6158, 0.7317], ["O", 0.1414, 0.7814, 0.7835], ["Si", 0.7088, 0.2112, 0.5065], ["O", 0.2454, 0.9881, 0.7767], ["Hf", 0.171, 0.1216, 0.6733], ["O", 0.8166, 0.1955, 0.9018], ["O", 0.8779, 0.371, 0.4394], ["O", 0.7712, 0.1011, 0.9654], ["O", 0.9015, 0.2126, 0.7737], ["O", 0.0196, 0.5144, 0.4814], ["O", 0.181, 0.5195, 0.7825], ["O", 0.4139, 0.6957, 0.5578], ["Hf", 0.2656, 0.1812, 0.7738], ["O", 0.0401, 0.1959, 0.8956], ["Hf", 0.7611, 0.535, 0.761], ["Si", 0.0861, 0.9911, 0.5122], ["O", 0.769, 0.1754, 0.4648], ["O", 0.7873, 0.2822, 0.5381], ["O", 0.0241, 0.9263, 0.5499], ["Hf", 0.1508, 0.6366, 0.8268], ["Hf", 0.9192, 0.3396, 0.886], ["O", 0.3618, 0.8686, 0.981], ["O", 0.7706, 0.7496, 0.7842], ["O", 0.9373, 0.5828, 0.7518], ["O", 0.1972, 0.715, 0.7031], ["O", 0.3672, 0.3369, 0.7616], ["O", 0.146, 0.1114, 0.5298], ["Si", 0.0194, 0.2496, 0.7963], ["Hf", 0.1302, 0.9485, 0.8191], ["O", 0.2162, 0.0142, 0.8689], ["O", 0.0621, 0.0835, 0.7155], ["O", 0.3352, 0.071, 0.6454], ["O", 0.5715, 0.7438, 0.8347], ["O", 0.9614, 0.8941, 0.8182], ["O", 0.5364, 0.9711, 0.6745], ["O", 0.9502, 0.3495, 0.7075], ["O", 0.996, 0.0248, 0.4758], ["Hf", 0.1126, 0.884, 0.5987], ["O", 0.6602, 0.6597, 0.4404], ["Hf", 0.3009, 0.7924, 0.5119], ["Hf", 0.4363, 0.1952, 0.6109], ["O", 0.7188, 0.562, 0.817], ["O", 0.2814, 0.2283, 0.5845], ["O", 0.2965, 0.5691, 0.6156], ["Hf", 0.9576, 0.794, 0.8765], ["O", 0.3123, 0.9439, 0.7046], ["O", 0.0902, 0.7291, 0.6197], ["Hf", 0.4509, 0.861, 0.5835], ["O", 0.9776, 0.6683, 0.831], ["O", 0.3893, 0.4636, 0.5496], ["Hf", 0.6544, 0.1246, 0.9158], ["Si", 0.3341, 0.5802, 0.5695], ["O", 0.8243, 0.1512, 0.7047], ["O", 0.5998, 0.3848, 0.9198], ["O", 0.5253, 0.1893, 0.9528], ["Hf", 0.9392, 0.0889, 0.9316], ["Hf", 0.2769, 0.816, 0.7422], ["O", 0.1088, 0.3056, 0.7632], ["O", 0.5546, 0.2926, 0.5801], ["O", 0.971, 0.9587, 0.8951], ["O", 0.257, 0.6842, 0.4661], ["O", 0.2064, 0.532, 0.9564], ["Hf", 0.2245, 0.879, 0.9108], ["Hf", 0.4971, 0.0671, 0.5173], ["Si", 0.705, 0.7035, 0.8249], ["Hf", 0.7121, 0.2374, 0.5908], ["O", 0.2361, 0.3463, 0.9091], ["O", 0.2121, 0.458, 0.6959], ["Hf", 0.4507, 0.6681, 0.8713], ["O", 0.4441, 0.5259, 0.7045], ["O", 0.0621, 0.9896, 0.6443], ["Si", 0.4675, 0.2031, 0.8451], ["Hf", 0.4277, 0.3588, 0.9115], ["O", 0.0308, 0.1672, 0.9749], ["Hf", 0.0973, 0.4795, 0.5332], ["O", 0.5147, 0.5112, 0.4762], ["O", 0.6657, 0.0982, 0.534], ["O", 0.437, 0.2971, 0.6573], ["O", 0.3885, 0.3695, 0.9765], ["Hf", 0.364, 0.3729, 0.7024], ["O", 0.0915, 0.2506, 0.6457], ["Hf", 0.9196, 0.0041, 0.6911], ["Si", 0.1553, 0.4658, 0.9164], ["O", 0.3709, 0.7969, 0.8984], ["Si", 0.6458, 0.9763, 0.6414], ["O", 0.4853, 0.5286, 0.7812], ["O", 0.5812, 0.27, 0.4955], ["O", 0.9848, 0.3402, 0.8316], ["O", 0.0251, 0.5281, 0.6695], ["Hf", 0.0718, 0.4642, 0.7324], ["O", 0.7561, 0.3665, 0.7446], ["O", 0.8517, 0.8529, 0.4422], ["O", 0.9331, 0.8703, 0.7277], ["O", 0.4138, 0.1423, 0.8063], ["O", 0.6218, 0.6179, 0.8969], ["O", 0.1874, 0.3373, 0.5215], ["O", 0.4651, 0.3509, 0.8459], ["O", 0.0818, 0.7821, 0.935], ["Si", 0.8519, 0.2657, 0.7311], ["Hf", 0.3527, 0.4472, 0.8075], ["Si", 0.4975, 0.6047, 0.7404], ["O", 0.7802, 0.7644, 0.8624], ["O", 0.5335, 0.0451, 0.4598], ["O", 0.2774, 0.2011, 0.7139], ["O", 0.022, 0.4247, 0.9234], ["O", 0.4037, 0.522, 0.9005], ["O", 0.609, 0.8812, 0.607], ["O", 0.3734, 0.8453, 0.6366], ["O", 0.2592, 0.866, 0.5674], ["O", 0.8701, 0.3582, 0.986], ["Hf", 0.4423, 0.3741, 0.5021], ["O", 0.3808, 0.1889, 0.8855], ["Hf", 0.1728, 0.6185, 0.6555], ["O", 0.3639, 0.1941, 0.5136], ["Si", 0.6842, 0.4975, 0.9145], ["O", 0.2091, 0.0117, 0.9507], ["Hf", 0.9416, 0.7687, 0.7745], ["O", 0.6305, 0.1118, 0.6237], ["O", 0.8196, 0.3238, 0.6257], ["Hf", 0.9794, 0.3784, 0.6388], ["O", 0.213, 0.6109, 0.5422], ["O", 0.143, 0.8047, 0.8607], ["O", 0.3336, 0.6243, 0.83], ["O", 0.4497, 0.0407, 0.5755], ["Hf", 0.6925, 0.7816, 0.9178], ["O", 0.4476, 0.8928, 0.519], ["O", 0.7774, 0.9578, 0.6572], ["O", 0.4246, 0.7286, 0.7455], ["O", 0.5726, 0.7538, 0.9593], ["O", 0.3523, 0.3561, 0.4503], ["Hf", 0.2013, 0.1971, 0.8721], ["O", 0.5928, 0.1586, 0.8615]]}, "structure_after_r2scan": {"lattice_angstrom": [[11.361, 0.0, 0.0], [0.0, 11.361, 0.0], [0.0, 0.0, 33.528]], "sites_fractional": [["Ge", 0.9525, 0.9599, 0.4275], ["Ge", 0.2743, 0.2711, 0.4172], ["Ge", 0.9723, 0.4809, 0.4309], ["Ge", 0.2754, 0.758, 0.4189], ["Ge", 0.4744, 0.98, 0.4147], ["Ge", 0.777, 0.2566, 0.421], ["Ge", 0.546, 0.5489, 0.4296], ["Ge", 0.7512, 0.7526, 0.4143], ["Ge", 0.1184, 0.382, 0.3852], ["Ge", 0.3715, 0.1236, 0.3757], ["Ge", 0.1149, 0.867, 0.3867], ["Ge", 0.3918, 0.6223, 0.3812], ["Ge", 0.6275, 0.38, 0.3881], ["Ge", 0.8797, 0.1153, 0.3807], ["Ge", 0.624, 0.8779, 0.3766], ["Ge", 0.8796, 0.6173, 0.381], ["Ge", 0.0035, 0.2485, 0.3398], ["Ge", 0.2368, 0.9941, 0.3395], ["Ge", 0.0014, 0.7474, 0.3394], ["Ge", 0.254, 0.5005, 0.3406], ["Ge", 0.5049, 0.2585, 0.3399], ["Ge", 0.7508, 0.0031, 0.3371], ["Ge", 0.501, 0.7498, 0.3365], ["Ge", 0.7482, 0.495, 0.3398], ["Ge", 0.125, 0.125, 0.2965], ["Ge", 0.375, 0.375, 0.2965], ["Ge", 0.125, 0.625, 0.2965], ["Ge", 0.375, 0.875, 0.2965], ["Ge", 0.625, 0.125, 0.2965], ["Ge", 0.875, 0.375, 0.2965], ["Ge", 0.625, 0.625, 0.2965], ["Ge", 0.875, 0.875, 0.2965], ["Ge", 0.0, 0.0, 0.2541], ["Ge", 0.25, 0.25, 0.2541], ["Ge", 0.0, 0.5, 0.2541], ["Ge", 0.25, 0.75, 0.2541], ["Ge", 0.5, 0.0, 0.2541], ["Ge", 0.75, 0.25, 0.2541], ["Ge", 0.5, 0.5, 0.2541], ["Ge", 0.75, 0.75, 0.2541], ["Ge", 0.125, 0.375, 0.2118], ["Ge", 0.375, 0.125, 0.2118], ["Ge", 0.125, 0.875, 0.2118], ["Ge", 0.375, 0.625, 0.2118], ["Ge", 0.625, 0.375, 0.2118], ["Ge", 0.875, 0.125, 0.2118], ["Ge", 0.625, 0.875, 0.2118], ["Ge", 0.875, 0.625, 0.2118], ["Ge", 0.0, 0.25, 0.1694], ["Ge", 0.25, 0.0, 0.1694], ["Ge", 0.0, 0.75, 0.1694], ["Ge", 0.25, 0.5, 0.1694], ["Ge", 0.5, 0.25, 0.1694], ["Ge", 0.75, 0.0, 0.1694], ["Ge", 0.5, 0.75, 0.1694], ["Ge", 0.75, 0.5, 0.1694], ["Ge", 0.125, 0.125, 0.1271], ["Ge", 0.375, 0.375, 0.1271], ["Ge", 0.125, 0.625, 0.1271], ["Ge", 0.375, 0.875, 0.1271], ["Ge", 0.625, 0.125, 0.1271], ["Ge", 0.875, 0.375, 0.1271], ["Ge", 0.625, 0.625, 0.1271], ["Ge", 0.875, 0.875, 0.1271], ["Ge", 0.0082, 0.9924, 0.0859], ["Ge", 0.248, 0.2493, 0.085], ["Ge", 0.0013, 0.5092, 0.0821], ["Ge", 0.2448, 0.7484, 0.0823], ["Ge", 0.4989, 0.0064, 0.085], ["Ge", 0.7403, 0.2549, 0.0872], ["Ge", 0.499, 0.4997, 0.0834], ["Ge", 0.7539, 0.7486, 0.0828], ["Ge", 0.1256, 0.3744, 0.0426], ["Ge", 0.3654, 0.1222, 0.0414], ["Ge", 0.1095, 0.8605, 0.0373], ["Ge", 0.3747, 0.6224, 0.0397], ["Ge", 0.6201, 0.3718, 0.0401], ["Ge", 0.8766, 0.1288, 0.0541], ["Ge", 0.6287, 0.8835, 0.0443], ["Ge", 0.8821, 0.6355, 0.0341], ["Ge", 0.9723, 0.2621, 0.0093], ["Ge", 0.2583, 0.9739, 0.0015], ["Ge", 0.9635, 0.7833, 0.9762], ["Ge", 0.2665, 0.4732, 0.9985], ["Ge", 0.478, 0.2548, 0.9987], ["Ge", 0.7795, 0.0025, 0.0075], ["Ge", 0.4837, 0.779, 0.0051], ["Ge", 0.773, 0.4744, 0.0024], ["O", 0.1367, 0.5516, 0.8784], ["O", 0.0748, 0.1358, 0.8128], ["O", 0.0021, 0.4503, 0.5835], ["O", 0.6504, 0.9423, 0.9132], ["O", 0.3688, 0.878, 0.432], ["O", 0.7677, 0.4484, 0.8874], ["O", 0.8514, 0.7522, 0.9349], ["O", 0.2244, 0.2977, 0.8249], ["O", 0.9018, 0.9331, 0.9803], ["O", 0.1595, 0.8902, 0.4935], ["O", 0.7184, 0.5381, 0.9582], ["Si", 0.2217, 0.2136, 0.5375], ["Si", 0.3836, 0.9616, 0.6673], ["O", 0.6173, 0.62, 0.7317], ["O", 0.1199, 0.7815, 0.7828], ["Si", 0.6914, 0.1976, 0.5044], ["O", 0.2197, 0.9892, 0.776], ["Hf", 0.1468, 0.1292, 0.6702], ["O", 0.7961, 0.1893, 0.9015], ["O", 0.873, 0.3654, 0.4408], ["O", 0.7554, 0.0948, 0.9656], ["O", 0.8787, 0.2133, 0.7724], ["O", 0.0069, 0.5203, 0.4804], ["O", 0.1604, 0.5195, 0.7822], ["O", 0.3929, 0.6914, 0.5622], ["Hf", 0.2443, 0.1818, 0.7721], ["O", 0.0186, 0.1944, 0.8949], ["Hf", 0.7397, 0.5378, 0.7609], ["Si", 0.0685, 0.9867, 0.5109], ["O", 0.7577, 0.1648, 0.4631], ["O", 0.7742, 0.2531, 0.5391], ["O", 0.9985, 0.9324, 0.5489], ["Hf", 0.1336, 0.6367, 0.8266], ["Hf", 0.8968, 0.3352, 0.8852], ["O", 0.3712, 0.8719, 0.9867], ["O", 0.7521, 0.7487, 0.7853], ["O", 0.9161, 0.5852, 0.7515], ["O", 0.175, 0.7276, 0.7011], ["O", 0.3452, 0.3375, 0.76], ["O", 0.1409, 0.1021, 0.5267], ["Si", 0.9966, 0.249, 0.7954], ["Hf", 0.1075, 0.9488, 0.8191], ["O", 0.1953, 0.0158, 0.8682], ["O", 0.0413, 0.0902, 0.7132], ["O", 0.3145, 0.0727, 0.6455], ["O", 0.5538, 0.7417, 0.836], ["O", 0.94, 0.8914, 0.8192], ["O", 0.5241, 0.9859, 0.672], ["O", 0.9282, 0.3526, 0.707], ["O", 0.9872, 0.028, 0.4733], ["Hf", 0.0827, 0.8853, 0.598], ["O", 0.6534, 0.6595, 0.4421], ["Hf", 0.2729, 0.7771, 0.5158], ["Hf", 0.4118, 0.1958, 0.608], ["O", 0.6989, 0.5602, 0.8173], ["O", 0.2552, 0.2267, 0.5838], ["O", 0.269, 0.5625, 0.6166], ["Hf", 0.9409, 0.7898, 0.8766], ["O", 0.3138, 0.9488, 0.7081], ["O", 0.0632, 0.7295, 0.6188], ["Hf", 0.4297, 0.8592, 0.5852], ["O", 0.96, 0.6665, 0.8308], ["O", 0.368, 0.4606, 0.5506], ["Hf", 0.6365, 0.1148, 0.9158], ["Si", 0.3136, 0.5748, 0.5715], ["O", 0.8015, 0.1544, 0.7035], ["O", 0.5748, 0.3849, 0.9229], ["O", 0.5122, 0.1812, 0.9537], ["Hf", 0.9214, 0.0855, 0.9314], ["Hf", 0.2577, 0.8198, 0.7417], ["O", 0.0864, 0.3061, 0.7627], ["O", 0.5281, 0.2947, 0.5747], ["O", 0.9635, 0.9537, 0.8966], ["O", 0.2609, 0.6875, 0.465], ["O", 0.1866, 0.526, 0.9571], ["Hf", 0.2045, 0.8805, 0.9102], ["Hf", 0.4649, 0.0517, 0.5149], ["Si", 0.6868, 0.7013, 0.826], ["Hf", 0.689, 0.2514, 0.5905], ["O", 0.2136, 0.3457, 0.9085], ["O", 0.19, 0.4637, 0.6961], ["Hf", 0.4309, 0.6677, 0.872], ["O", 0.4251, 0.5234, 0.7044], ["O", 0.0409, 0.993, 0.6436], ["Si", 0.4464, 0.1995, 0.8448], ["Hf", 0.4056, 0.3574, 0.9109], ["O", 0.0178, 0.1622, 0.9732], ["Hf", 0.0775, 0.4781, 0.5325], ["O", 0.4969, 0.5162, 0.4774], ["O", 0.6309, 0.0853, 0.5269], ["O", 0.4122, 0.2986, 0.6542], ["O", 0.3728, 0.365, 0.9761], ["Hf", 0.3403, 0.3736, 0.7005], ["O", 0.0647, 0.2582, 0.6438], ["Hf", 0.8988, 0.0077, 0.6908], ["Si", 0.1337, 0.4655, 0.9162], ["O", 0.3501, 0.7947, 0.9], ["Si", 0.6313, 0.9821, 0.6384], ["O", 0.4681, 0.5256, 0.7809], ["O", 0.5864, 0.2882, 0.4924], ["O", 0.962, 0.3388, 0.8309], ["O", 0.0013, 0.534, 0.6695], ["Hf", 0.0505, 0.4655, 0.7326], ["O", 0.7342, 0.3697, 0.744], ["O", 0.8455, 0.8513, 0.4419], ["O", 0.9105, 0.8764, 0.7286], ["O", 0.3903, 0.142, 0.8057], ["O", 0.6011, 0.6146, 0.899], ["O", 0.1604, 0.3329, 0.5206], ["O", 0.4463, 0.3474, 0.8453], ["O", 0.0726, 0.7794, 0.937], ["Si", 0.8292, 0.2689, 0.7301], ["Hf", 0.3347, 0.4451, 0.8067], ["Si", 0.4769, 0.6034, 0.7402], ["O", 0.7639, 0.7568, 0.8638], ["O", 0.5061, 0.0564, 0.4577], ["O", 0.2525, 0.205, 0.712], ["O", 0.999, 0.4251, 0.9216], ["O", 0.3826, 0.5197, 0.8995], ["O", 0.5909, 0.8844, 0.6055], ["O", 0.3628, 0.8475, 0.6393], ["O", 0.2344, 0.8652, 0.5712], ["O", 0.8624, 0.3535, 0.9866], ["Hf", 0.4415, 0.3733, 0.5049], ["O", 0.358, 0.1883, 0.885], ["Hf", 0.1476, 0.6237, 0.6556], ["O", 0.3512, 0.1984, 0.5144], ["Si", 0.6636, 0.4929, 0.9156], ["O", 0.2103, 0.004, 0.9526], ["Hf", 0.9222, 0.7689, 0.774], ["O", 0.619, 0.1169, 0.6195], ["O", 0.7913, 0.3423, 0.6253], ["Hf", 0.9539, 0.388, 0.6382], ["O", 0.1953, 0.6098, 0.5424], ["O", 0.1251, 0.8036, 0.86], ["O", 0.3157, 0.6223, 0.8301], ["O", 0.4254, 0.0375, 0.575], ["Hf", 0.6812, 0.7731, 0.9204], ["O", 0.4187, 0.8805, 0.5189], ["O", 0.7625, 0.9616, 0.6545], ["O", 0.3996, 0.7241, 0.746], ["O", 0.5715, 0.7476, 0.9642], ["O", 0.3481, 0.3504, 0.4522], ["Hf", 0.1797, 0.198, 0.871], ["O", 0.5691, 0.1515, 0.8624]]}, "definitions": "The barrier for holes is the channel's valence edge less the insulator's, and that for electrons is the insulator's conduction edge less the channel's. By our own rule, the glass's valence edge passes over one filled level for every 20 anions, which in oxides usually puts it 0.2 to 0.7 eV under the highest, and with nitrogen can put it further. Its conduction edge passes over up to as many empty levels that are spread over fewer than ten atoms.", "run_times": ["r²SCAN and HSE06 on the channel's crystal in our DFT code (8 atoms): 44 s on 16 vCPUs (Intel Xeon).", "melt, quench and vibrations of the glass with PET-MAD, 6 runs (102 atoms): 1,969 to 2,621 s each on 4 vCPUs (AMD EPYC).", "r²SCAN relaxation of the glass in our DFT code, 6 runs (102 atoms): 174 to 953 s each on 16 vCPUs (AMD EPYC, Intel Xeon).", "levels of the glass in our DFT code, once with HSE06 and twice with dielectric-dependent PBE0, 6 runs (102 atoms): 341 to 704 s each on 16 vCPUs (AMD EPYC, Intel Xeon).", "melt and quench of the insulator on the channel with PET-MAD, 10 runs (233 atoms): 659 to 1,211 s each on 16 vCPUs (AMD EPYC, Intel Xeon).", "r²SCAN relaxation of the stack in our DFT code, 10 runs (233 atoms): 395 to 790 s each on 16 vCPUs (Intel Xeon)."]}